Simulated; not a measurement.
{"formula": "LaHICl", "space_group": "P6_3mc", "property": "Bader charges", "method": {"name": "r²SCAN+rVV10, with Bader's analysis of the density", "program": "our DFT code", "known_error": "In our tests on over 100 crystals, our DFT code's and VASP's mean charges of an element differed by 0.01 e in the median, and by about 0.3 e at most, in perchlorates, where our DFT code's match a calculation with all the electrons."}, "notes": ["A Bader charge is not an oxidation state: in a salt it's usually smaller, and in an alloy it also counts how the atoms share the space.", "Our own script averages the atoms' charges, and gives any maximum of the density on a bond between two like atoms of a non-metal or metalloid to those atoms.", "The values leave out spin–orbit coupling.", "The remaining notes are on the crystal's structure and ground state.", "The gap of a halide in r²SCAN+rVV10 is typically 25 to 35% too narrow, by our tests.", "With spin–orbit coupling a gap in r²SCAN+rVV10 is usually too narrow, so it needn't be nearer the real one than the gap without."], "values": {"mean_charges_e": {"La": 1.92, "H": -0.61, "I": -0.58, "Cl": -0.73}, "mean_basin_volumes_Å3": {"La": 20.4, "H": 8.8, "I": 43.6, "Cl": 31.5}}, "structure": {"cell": {"a": 4.132, "c": 14.163}, "sites": [["La", "2a", 0, 0, 0], ["H", "2b", "1/3", "2/3", 0.0037], ["I", "2b", "1/3", "2/3", 0.6573], ["Cl", "2b", "1/3", "2/3", 0.3794]], "relaxed_in": "r²SCAN+rVV10", "starting_structure": "a calculated one from the Open Quantum Materials Database"}, "ground_state": {"method": "r²SCAN+rVV10", "program": "our DFT code", "energy_above_hull_meV_per_atom": 3, "magnetic_order": "none"}, "run_times": {"this_property": ["Our DFT code, r²SCAN+rVV10 single point with Bader charges (8 atoms, 243 k-points): 24 s on 4 vCPUs (Intel Xeon)."]}}